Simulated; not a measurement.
{"step": "SiH2N(C(CH3)(NCH(CH3)2))(CH(CH3)2)* → SiHN(C(CH3)(NCH(CH3)2))(CH(CH3)2)* + H*", "face": "CoSi(100)", "about": "Part of a network of reactions for the thermal atomic layer deposition of CoSi on itself. The slab was cut from the crystal at rev-vdW-DF2's lattice (a = 4.419 Å), and is 7.5 Å thick, with its lowest 50% of atoms held and Co and Si outermost. In rev-vdW-DF2 it had the lowest surface energy, by only 1 to 3%, of 29 endings of 6 low-index faces that aren't polar, each in its smallest cell, at chemical potentials midway between those of the film's equilibria with its two neighbouring solids. In rev-vdW-DF2's tests of this slab with Cl, CO and an adatom, a finer k-mesh than the energies' moved an energy of adsorption by up to 0.008 eV (0.5%), a wider cell (where the site was the same) by 0.005 eV (0.3%), and more held layers by 0.01 eV (0.7%), where the percentages are of those energies' mean size. The clean slab has no moment in rev-vdW-DF2, but r²SCAN+rVV10 has a magnetic state that is 20 meV an atom lower, which isn't used.", "method": "Plane-wave PAW DFT in our DFT code. rev-vdW-DF2 made the structures and vibrations, from starts that learned potentials proposed, and r²SCAN+rVV10, optB88-vdW and RPBE are single points on those structures. optB88-vdW is close kin to rev-vdW-DF2, so their agreement shows little, and RPBE has no dispersion, so it binds large fragments too weakly. A star marks what is adsorbed. Each fragment is alone in its cell on a clean face, where a film that grows is crowded and rough. Energies are electronic, with no zero-point energy unless they say so. The slab is Co64Si64, with its lowest 64 atoms held, in a cell of 1.56 nm² by 25 Å, with a dipole correction. Its k-mesh is 2×2 shifted for structures and 2×2 shifted for energies, which are extrapolated from a Gaussian smearing of 0.2 eV. Each energy had a search for lower electronic states. rev-vdW-DF2's also tested for a magnet, and the other methods have spin only where it found one. Wavenumbers are with the slab held still, so by the reduced mass the stretch of a bond to one of its atoms is too low, by up to about half where that atom is much the lighter. Reactants and products are each at their lowest found, and apart, from runs that aren't among those timed here. Atoms count as bonded within 1.22 times the sum of their covalent radii plus 0.1 Å, and hollows of different stacking aren't told apart.", "search": "The learned potential PET-MAD began 18 scans and 40 guesses with the bonds half made, and refined the lowest, which it also tried at 24 other places. Another learned potential climbed from 32 copies of the lowest tops. DFT tried 3 of the lowest paths, and a lower one may exist. Moves between sites and conformers are taken to be faster than the step. One calculator jumped between all these structures, which is the likely cause of any warning on its trajectory's energy.", "known_errors": ["Against 15 barriers of small molecules on Ru, Rh, Ir and NiAl, derived from measurements (three are those of functionals that match molecular beams, one of them RPBE), the mean absolute error was 0.41 eV (46% of the mean size) in rev-vdW-DF2, 0.50 (55%) in r²SCAN+rVV10, 0.35 (39%) in optB88-vdW and 0.16 (18%) in RPBE. On average rev-vdW-DF2 put the 7 from the gas 0.56 eV (77%) too low, the 5 splittings on the surface 0.29 eV (31%) too low and the 3 recombinations 0.28 eV (22%) too high. In rev-vdW-DF2, 29 differences between them of over 0.2 eV (0.87 on average) were 58% off, and 86% had the right sign. So rev-vdW-DF2 missed our pass mark (0.2 eV and 25%, with differences under 50% off and 85% right in sign). RPBE met it. Trends between faces are barely tested. No measured case had a halogen, a precursor or a large ligand, or was on Mo or a silicide.", "A random 162 steps were searched again on PET-MAD alone, about three times as hard and from another seed. In rev-vdW-DF2 its top was over 0.1 eV lower (about 14% of a typical barrier) in 24, and that much higher in 11. Only 10 of the lower ones were converged saddles that lead to the products, and those were at most 0.5 eV lower.", "As a test of the program alone, VASP made r²SCAN+rVV10 single points on the same structures for 1099 steps of smaller fragments without spin. Its barriers differed from our DFT code's by a mean 0.004 eV (0.6% of their mean size), and by at most 0.03."], "outcome": "The top is a saddle that was converged on DFT's forces, with a negative curvature along its mode. DFT relaxations from its two sides gave the structures before and after it. Those could stop at 0.05 eV/Å, so either may be a shelf and no true minimum.", "top_above_the_reactants_eV": {"rev-vdW-DF2": 0.25, "r²SCAN+rVV10": 0.14, "optB88-vdW": 0.45, "RPBE": 0.28, "range": "0.31 eV, 111% of their mean size (0.31 eV without RPBE)"}, "reaction_energy_eV": {"rev-vdW-DF2": 0.16, "r²SCAN+rVV10": 0.07, "optB88-vdW": 0.31, "RPBE": 0.14, "range": "0.24 eV, 141% of their mean size (0.24 eV without RPBE)", "signs": "agree"}, "rates": {"about": "By transition-state theory, at kT/h over the highest in free energy of the top and the two sides, with no tunnelling, diffusion or count of equivalent paths. Where two fragments meet, a constant is per site, and is to be multiplied by both coverages. The adsorbate's atoms vibrate harmonically on a rigid slab, with imaginary modes and those under 50 cm⁻¹ raised to that, which understates the entropy of what is loosely bound.", "°C": [200, 300, 400], "forward": {"rev-vdW-DF2_zero_point_change_to_the_top_eV": -0.08, "rev-vdW-DF2_prefactor_over_the_top_at_300_°C_per_s": "3.9e+12", "log10_rate_constant_per_s": {"rev-vdW-DF2": [10.7, 11.1, 11.4], "r²SCAN+rVV10": [11.9, 12.1, 12.2], "optB88-vdW": [8.7, 9.4, 9.9], "RPBE": [10.5, 10.9, 11.2], "range": [3.2, 2.7, 2.3], "range_without_RPBE": [3.2, 2.7, 2.3]}}, "backward": {"rev-vdW-DF2_zero_point_change_to_the_top_eV": -0.04, "rev-vdW-DF2_prefactor_over_the_top_at_300_°C_per_s": "6.1e+12", "log10_rate_constant_per_s": {"rev-vdW-DF2": [12.2, 12.3, 12.4], "r²SCAN+rVV10": [12.4, 12.5, 12.6], "optB88-vdW": [11.7, 12.0, 12.1], "RPBE": [11.7, 11.9, 12.1], "range": [0.7, 0.6, 0.5], "range_without_RPBE": [0.7, 0.5, 0.5]}}}, "in_rev-vdW-DF2": {"apart": {"SiH2N(C(CH3)(NCH(CH3)2))(CH(CH3)2)*": "N to 1 Co; N to 1 Si; Si to 1 Co and 1 Si", "SiHN(C(CH3)(NCH(CH3)2))(CH(CH3)2)*": "N to 1 Co; N to 1 Si; Si to 2 Co and 2 Si", "H*": "H to 1 Co and 1 Si"}, "along_the_path": {"before": {"eV_against_the_top_on_the_structures_mesh": -0.1, "parting_Si18–H19_Å": 1.69, "bonded": "N to 1 Co; N to 1 Si; Si to 2 Co and 3 Si; H to 1 Co"}, "top": {"eV_against_the_top_on_the_structures_mesh": 0.0, "parting_Si18–H19_Å": 2.33, "bonded": "N to 1 Co; N to 1 Si; Si to 2 Co and 3 Si; H to 1 Co"}, "after": {"eV_against_the_top_on_the_structures_mesh": -0.05, "parting_Si18–H19_Å": 2.93, "bonded": "N to 1 Co; N to 1 Si; Si to 2 Co and 3 Si; H to 1 Co and 1 Si"}}, "at_the_top": {"bonds_to_the_slab_Å": {"N6–Co(s)": [1.94], "N17–Si(s)": [2.03], "Si18–Co(s)": [2.23, 2.26], "Si18–Si(s)": [2.56, 2.82, 2.89], "H19–Co(s)": [1.51]}, "own_bonds_Å": {"C1–C5": 1.5, "C5–N6": 1.3, "N6–C7": 1.5, "C7–C9": 1.53, "C7–C13": 1.53, "C5–N17": 1.43, "N17–Si18": 2.06, "Si18–H20": 1.49, "N17–C21": 1.53, "C21–C23": 1.53, "C21–C27": 1.54}, "bader_charge_e": -0.18, "bader_charges_e": {"C1": 0.03, "C5": 0.92, "N6": -1.08, "C7": 0.29, "C9": 0.02, "C13": 0.01, "N17": -1.37, "Si18": 1.37, "C21": 0.27, "C23": 0.01, "C27": 0.02}, "work_function_eV": {"clean": 4.79, "with_it": 3.62}, "d_band_centre_of_the_bonded_atoms_when_clean_eV": -1.15, "largest_move_of_a_slab_atom_Å": 0.19, "wavenumbers_cm-1": "251i 51 62 78 90 107 132 151 162 171 190 207 218 220 236 243 252 260 289 329 340 369 383 390 400 425 441 481 527 557 606 687 737 787 832 860 877 895 907 924 941 955 993 1009 1092 1099 1105 1121 1133 1144 1197 1282 1319 1331 1344 1351 1354 1361 1369 1376 1388 1416 1420 1426 1429 1442 1447 1452 1459 1463 1557 1839 2143 2733 2905 2937 2942 2951 2957 2960 2970 3002 3005 3006 3018 3019 3021 3023 3054 3125", "structure_Å": "C1 0.00 0.00 4.18; H2 -0.85 -0.65 4.43; H3 0.91 -0.46 4.57; H4 -0.15 0.95 4.71; C5 0.07 0.19 2.69; N6 1.17 0.08 1.99; C7 2.51 -0.02 2.66; H8 3.20 0.01 1.80; C9 2.84 1.21 3.50; H10 2.65 2.13 2.91; H11 2.28 1.27 4.44; H12 3.91 1.20 3.74; C13 2.80 -1.36 3.35; H14 2.27 -2.19 2.85; H15 3.87 -1.57 3.28; H16 2.53 -1.38 4.42; N17 -1.16 0.43 2.01; Si18 -2.22 -1.21 1.35; H19 -1.79 -3.48 1.55; H20 -3.05 -1.29 2.58; C21 -2.15 1.39 2.68; H22 -2.97 1.41 1.94; C23 -1.56 2.79 2.77; H24 -2.32 3.50 3.13; H25 -0.69 2.83 3.45; H26 -1.17 3.17 1.79; C27 -2.80 1.01 4.02; H28 -2.21 1.32 4.88; H29 -3.04 -0.06 4.10; H30 -3.76 1.55 4.06; Co(s) 1.26 -0.04 0.06; Si(s) -0.85 1.00 0.08; Co(s) -2.48 -0.58 -0.81; Si(s) -0.31 -1.51 -0.71; Si(s) -4.13 -2.16 -0.06; Co(s) -1.84 -3.02 0.11"}}, "notes": ["Whatever has over nine atoms other than H is in a wider cell than the rest. Each energy is taken against its own cell's clean slab."], "run_times": ["a search for a fragment's poses with the learned potential PET-MAD (158 atoms): 1,540 s on 16 vCPUs (AMD EPYC).", "a search for a step's saddles with the learned potential PET-MAD (158 atoms): 1,556 s on 16 vCPUs (AMD EPYC).", "rev-vdW-DF2 search for a saddle and its ends in our DFT code, with the learned potential PET-MAD choosing the steps (158 atoms): 1,010 s on 16 vCPUs (AMD EPYC).", "rev-vdW-DF2 relaxation of a slab in our DFT code (128 atoms): 64 s on 16 vCPUs (AMD EPYC).", "rev-vdW-DF2 single point on a slab in our DFT code, with a search for lower electronic states, 3 runs (128 to 158 atoms): 55 to 1,913 s each on 16 vCPUs (AMD EPYC).", "r²SCAN+rVV10 single point on a slab in our DFT code, with a search for lower electronic states, 2 runs (128 to 158 atoms): 196 to 1,042 s each on 16 vCPUs (AMD EPYC, Intel Xeon).", "optB88-vdW single point on a slab in our DFT code, with a search for lower electronic states, 2 runs (128 to 158 atoms): 63 to 152 s each on 16 vCPUs (AMD EPYC, Intel Xeon).", "RPBE single point on a slab in our DFT code, with a search for lower electronic states, 2 runs (128 to 158 atoms): 44 s each on 16 vCPUs (AMD EPYC).", "searches for saddles and their ends with a learned potential, and not DFT (158 atoms): 23 s on one shared H100.", "rev-vdW-DF2 force constants of an adsorbate by finite differences in our DFT code, 5 runs (158 atoms): 907 to 3,221 s each on 16 vCPUs (AMD EPYC, Intel Xeon)."]}